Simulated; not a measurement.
{"title": "A matched pair for the selective deposition of Mo: Mo(cht)(CO)₃, with no inhibitor, on TiN(100) and on Al₂O₃", "precursor": "Mo(cht)(CO)₃ [tricarbonyl(cycloheptatriene)molybdenum]", "co-reactant": "H₂ [hydrogen]", "series": ["Selective deposition: each precursor, with no inhibitor, on two surfaces. The first is bare TiN(100), and the second is amorphous Al₂O₃ with 7.2 OH per nm²"], "method": "Plane-wave PAW DFT, on periodic slabs. Learned potentials quenched any glass and proposed the poses and paths, and r²SCAN+rVV10 refined the lowest, so it gives the structures, bond lengths and charges. The other functionals' energies are single points on those structures, with hybrids only where the slab has a gap. A lower pose or path may exist, and only a few sorts of first reaction were searched.", "known_errors": "Such calculations failed our test of whether they predict a measured selectivity. A kinetic rule, which we fixed beforehand, turned their energies into a call of growth on one surface, on the other, or with no selectivity. It was right for 22 of 50 published cases (44%), where always saying “no selectivity” is right for 25. Of the 25 selective cases it got 6 and had 3 backwards, and it called 9 of the other 25 selective. Where all the functionals agreed it was right for 19 of 38. On 24 further cases it got 11, as does that same guess. This tests the slabs, the energies and that rule together, and says nothing of any one energy's accuracy. The simpler comparisons of rates that are given here weren't tested themselves, and neither they nor the methods' agreement should be read as a forecast of whether or where a film grows. Each surface is one small, ideal patch, which is taken to stay as it is. A rate is that of the most reactive site that was found, however scarce, so a face with few such sites can seem as reactive as one with many. Steps, grain boundaries, dirt, later reactions, the precursor's decomposition in the gas and the growth of nuclei are left out, so a ratio of first steps' rates isn't a film's selectivity. This method's transition states missed our check against measurements: r²SCAN+rVV10 put 18 of 19, mostly of small molecules on silicon and metals, lower against the gas than experiments do, and was off by 0.38 eV on average (76% of their mean size, or 3.7 decades in a rate at 250 °C), and rev-vdW-DF2 by 0.30 eV (59%). A second check judged r²SCAN+rVV10's mean errors by pass marks that we fixed beforehand. Its measurements are mostly of small molecules, and its desorptions mostly of weakly bound ones, near 200 K. The 55 free-energy barriers to desorption from metals were 22% off, mostly too high, which passes, but is no better than guessing one value for all (rev-vdW-DF2 was 30% off, mostly too low, and misses). Without Au and Ag r²SCAN+rVV10's error is 32%, which would miss. The 31 on bare oxides and graphite were 18% off, which passes (rev-vdW-DF2 was 29% off, and misses). The 20 prefactors of desorption were 1.5 decades off, mostly too high, which only just passes, but is no better than guessing one value for all. The 16 free-energy barriers to a first reaction on metals were 26% off, mostly too low, which misses (rev-vdW-DF2 was 26% off, mostly too low, and misses). The 14 free-energy barriers to a layer's decomposition on metals were 51% off, mostly too high, which misses, and is no better than guessing one value for all (rev-vdW-DF2 was 50% off, and misses). The worst was four times too high, in a perfect layer that left its fragments no free site, and 3 more layers gave no value. The 10 chances that a precursor reacts at a collision were 4.2 decades off, too high in 8, which misses, and is no better than guessing one value for all (rev-vdW-DF2 was 4.0 decades off, too high in 8, and misses). About half of those references are our estimates from the dose that saturates a face, whereas the calculation is for its best site. The 12 chances that H₂ or CH₄ reacts at a collision with a metal were 1.6 decades off, too high in 12, which passes (rev-vdW-DF2 was 1.0 decades off, too high in 10, and passes). The 43 full layers' densities were 27% off, which misses. On metals the outcome was right for 42 of 43 molecules that react on heating, and 18 of 27 that leave whole, which misses. Another 5 of its slowest cases hadn't ended. No rate was checked for a precursor of Mo, Ru or Hf, on a native oxide, or for any precursor on a layer. The Al₂O₃ slab isn't in its lowest form. The values here count from the slab as it was prepared, unless they say otherwise.", "definitions": "Energies are electronic ones, in eV, with no zero-point term. A binding energy, a top and a reaction energy count from the surface and the molecule apart, and are negative where they lie lower. A reaction's top is its highest saddle, or what stands in for one, and its products may lie higher still. Its barrier is that top above the whole molecule's bound state, as it's given. No barrier was searched between that state and the gas or a path's start, so the desorption barrier is taken as the binding's size. A reaction's values are those of the site where its path was followed, and its product may lie lower at another. A table of the fastest reaction's rates takes each method's own fastest at each temperature. A star marks what is bound to the surface, and ·H a molecule or ligand that has taken up a hydrogen.", "rates": {"about": "Rates are by transition-state theory, from each named method's energies on r²SCAN+rVV10's structures, with a value for each temperature. The spread is the range of the methods' logarithms. rev-vdW-DF2 and optB88-vdW are close kin, so their agreement shows little. Gases are ideal, with their translation, rigid rotation, symmetry number and spin. Calculated vibrations are r²SCAN+rVV10's harmonic ones, of the whole molecule and of the surface's light atoms that it engages. A small imaginary one counts as real, and any under 50 cm⁻¹ is raised to that. Estimated vibrations come from a rule of ours, which turns a gas's rigid motions into soft vibrations and is fitted to calculated ones, so their prefactors are only typical ones. On 919 calculated states, most of them outside that fit, it misses the free energy's thermal part by 12% on average (about 13-fold in a rate at 280 °C), and by far more with bulky ligands, so it's shifted to match a like calculated state where there is one. Every site is taken to cover 0.2 nm², to match the calculated one, to ignore its neighbours and to trap each molecule that strikes it while it's empty. Desorption follows from that by detailed balance. “At once” marks a constant over kT/h, about 10¹³ s⁻¹, where this theory fails and no spread is given. A reaction's rate is how fast an unreacted site is converted for good, if that were its only reaction. A product can fall back until its by-product leaves, or until a further step uses it up, which is assumed to take a second. Only the time that a site spends unreacted is counted, so a rate can exceed that step's. An H atom that splits off an arriving molecule on a metal is assumed not to return. The rate includes the wait for a molecule, so it can't exceed the collisions, and methods that all reach that limit may still differ on the barrier. Tunnelling, other conformers and a weakly bound molecule's free gliding are left out, so the spread isn't the whole error. These are single steps on an ideal face, and not rates of growth.", "celsius": [150, 250, 350], "pressures_Pa": {"precursor": 10, "co-reactant": 100}}, "surfaces": {"TiN(100)": {"is": "bare TiN(100)", "work_function_eV": {"r²SCAN+rVV10": 2.79}}, "Al₂O₃": {"is": "amorphous Al₂O₃ with 7.2 OH per nm²", "note": "This is one patch of 1.1 nm² of one glass, whose sites differ from each other and from other patches'.", "slab's_band_edges_from_the_vacuum_eV": {"r²SCAN+rVV10": {"highest_filled": -6.72, "lowest_empty": -2.14}, "HSE06-D3(BJ)": {"highest_filled": -7.6, "lowest_empty": -1.92}}}}, "precursor_on_the_clean_surfaces": {"TiN(100)": {"cell": "1.16 nm², 104 atoms before the gas, 3×3 k-points and 540 eV", "doubts": ["Some of these results are doubtful; see the notes after them."], "whole_molecule": {"held_by": "1 bond between its Mo and the face's N and 3 bonds between its C and the face's Ti", "shortest_distances_Å": {"its Mo to the face's N": 2.1, "its C to the face's Ti": 2.57}, "its_most_stretched_bond": "Mo–C, by 92%", "bader_charge_of_the_bound_molecule_e": -1.02, "binding_energy_eV": {"r²SCAN+rVV10": -2.32, "rev-vdW-DF2": -1.86, "optB88-vdW": -2.1, "spread": "0.46 eV (20%)"}, "vibrations": "calculated", "desorption": {"log10_prefactor_per_second_at_250_C": 19.4, "log10_rate_constant_per_second": {"r²SCAN+rVV10": [-7.8, -2.6, 0.9], "rev-vdW-DF2": [-2.3, 1.9, 4.7], "optB88-vdW": [-5.2, -0.4, 2.7], "spread": [5.5, 4.5, 3.8]}}}, "fastest_reaction_by_r²SCAN+rVV10_at_250_C": {"equation": "Mo(cht)(CO)₃ → Mo(cht)(CO)₂* + CO*", "doubts": ["Its top is the highest structure on the lowest way through all that DFT's search calculated, and may be no true saddle.", "Some of these results are doubtful; see the notes after them."], "sort": "scission of its Mo–CO bond", "lengths_at_its_top_Å": {"Mo–C, parting": 2.22}, "bader_charge_of_the_gas's_atoms_at_its_end_e": -1.18, "barrier_eV": {"r²SCAN+rVV10": 0.69, "rev-vdW-DF2": 0.59, "optB88-vdW": 0.6, "spread": "0.10 eV (14%)"}, "top_eV": {"r²SCAN+rVV10": -1.63, "rev-vdW-DF2": -1.27, "optB88-vdW": -1.5, "spread": "0.36 eV (22%)"}, "reaction_energy_eV": {"r²SCAN+rVV10": -2.63, "rev-vdW-DF2": -2.12, "optB88-vdW": -2.36, "spread": "0.51 eV (19%)"}, "vibrations": "calculated", "log10_prefactor_per_second_at_250_C": 13.5, "notes_on_the_results": {"doubts": ["An approximate top stands in for its transition state, so its rate is rough. By r²SCAN+rVV10 at 250 °C its product mostly falls back, so its rate rests on the assumed further step, and would be higher if that is quicker.", "Its reaction energy is that of a lower form of the product, to which no way was calculated."]}}, "other_reactions": [{"equation": "Mo(cht)(CO)₃ → MoC₁₀H₈O₃*, with new covalent bonds", "r²SCAN+rVV10": {"top_eV": -1.02, "reaction_energy_eV": -1.68}, "notes_on_the_results": {"doubts": ["At 250 °C its product mostly falls back."]}}, {"equation": "Mo(cht)(CO)₃ → C₁₀H₇MoO₃* + H*, by C–H scission, on the face's metal atoms", "r²SCAN+rVV10": {"reaction_energy_eV": -1.13}}, {"equation": "Mo(cht)(CO)₃ → C₁₀H₇MoO₃* + H*, by C–H scission, with the H going to the face's N", "doubts": ["Some of these results are doubtful; see the notes after them."], "r²SCAN+rVV10": {"reaction_energy_eV": -0.84}, "notes_on_the_results": {"doubts": ["At 250 °C its product mostly falls back.", "Its reaction energy is that of a lower form of the product, to which no way was calculated."]}}], "notes_on_the_results": {"doubts": ["The bound molecule has a bond far longer than in the gas (Mo–C, by 92%), so it's only loosely called whole. Its binding, and the barriers that count from it, are those of a molecule that has already opened or partly come apart."]}}, "Al₂O₃": {"cell": "1.11 nm², 111 atoms before the gas, 1×1 k-points and 540 eV", "doubts": ["The loss of its triene wasn't among the sorts that were searched, and might be faster than any that is given."], "whole_molecule": {"held_by": "1 bond between its O and the face's Al and 1 hydrogen bond between its O and the face's H", "shortest_distances_Å": {"its O to the face's Al": 2.11, "its O to the face's H": 1.9}, "bader_charge_of_the_bound_molecule_e": -0.02, "binding_energy_eV": {"r²SCAN+rVV10": -1.17, "rev-vdW-DF2": -1.0, "optB88-vdW": -1.27, "HSE06-D3(BJ)": -1.2, "ωB97M-V": -1.18, "spread": "0.27 eV (23%)"}, "vibrations": "calculated", "desorption": {"log10_prefactor_per_second_at_250_C": 18.9, "log10_rate_constant_per_second": {"r²SCAN+rVV10": [6.3, 8.7, 10.3], "rev-vdW-DF2": [8.4, 10.4, 11.8], "optB88-vdW": [5.1, 7.8, 9.6], "HSE06-D3(BJ)": [6.0, 8.4, 10.1], "ωB97M-V": [6.3, 8.7, 10.3], "spread": [3.3, 2.6, 2.2]}}}, "fastest_reaction_by_r²SCAN+rVV10_at_250_C": {"equation": "Mo(cht)(CO)₃ → Mo(cht)(CO)₂* + CO", "sort": "loss of its CO to the gas", "lengths_at_its_top_Å": {"Mo–C, parting": 2.7, "Mo–O, forming": 2.36}, "barrier_eV": {"r²SCAN+rVV10": 1.37, "rev-vdW-DF2": 1.42, "optB88-vdW": 1.42, "HSE06-D3(BJ)": 1.47, "ωB97M-V": 1.35, "spread": "0.12 eV (9%)"}, "top_eV": {"r²SCAN+rVV10": 0.2, "rev-vdW-DF2": 0.43, "optB88-vdW": 0.15, "HSE06-D3(BJ)": 0.27, "ωB97M-V": 0.18, "spread": "0.28 eV (140%)"}, "reaction_energy_with_the_by_product_in_the_gas_eV": {"r²SCAN+rVV10": -0.01, "rev-vdW-DF2": 0.2, "optB88-vdW": -0.04, "HSE06-D3(BJ)": -0.05, "ωB97M-V": -0.29, "spread": "0.49 eV"}, "desorption_barrier_of_the_by_product_eV": {"r²SCAN+rVV10": 0.29, "rev-vdW-DF2": 0.28, "optB88-vdW": 0.35, "HSE06-D3(BJ)": 0.32, "ωB97M-V": 0.28, "spread": "0.07 eV (24%)"}, "vibrations": "calculated", "log10_prefactor_per_second_at_250_C": 12.8}, "other_reactions": [{"equation": "O–H* + Mo(cht)(CO)₃ → O–Mo(CO)₃(cht·H)*", "doubts": ["Some of these results are doubtful; see the notes after them."], "r²SCAN+rVV10": {"top_eV": -0.31, "reaction_energy_eV": -0.49}, "notes_on_the_results": {"doubts": ["At 250 °C its product mostly falls back.", "Its saddle is DFT's version of a proposed path's top, and wasn't joined to the reactants and the product, so a higher one may lie on the way.", "A neighbouring proton served, and at the path's end its group hasn't got the reacting group's own in return.", "Its reaction energy is that of a lower form of the product, to which no way was calculated."]}}]}}, "co_reactant_on_the_clean_surface": {"TiN(100)": {"cell": "1.16 nm², 104 atoms before the gas, 3×3 k-points and 510 eV", "whole_molecule": {"held_by": "no bond or hydrogen bond, going by distances", "shortest_distances_Å": {"its H to the face's Ti": 2.24}, "bader_charge_of_the_bound_molecule_e": -0.02, "binding_energy_eV": {"r²SCAN+rVV10": -0.18, "rev-vdW-DF2": -0.12, "optB88-vdW": -0.13, "spread": "0.06 eV (33%)"}, "vibrations": "calculated", "desorption": {"log10_rate_constant_per_second": {"r²SCAN+rVV10": ["at once", "at once", "at once"], "rev-vdW-DF2": ["at once", "at once", "at once"], "optB88-vdW": ["at once", "at once", "at once"]}}}, "fastest_reaction_by_r²SCAN+rVV10_at_250_C": {"equation": "H₂ → H* + H*, on the face's metal atoms", "doubts": ["Some of these results are doubtful; see the notes after them."], "sort": "scission of its H–H bond on the face's metal atoms", "lengths_at_its_top_Å": {"H–H, parting": 1.4}, "bader_charge_of_the_gas's_atoms_at_its_end_e": -1.01, "barrier_eV": {"r²SCAN+rVV10": 1.18, "rev-vdW-DF2": 1.27, "optB88-vdW": 1.26, "spread": "0.09 eV (8%)"}, "top_eV": {"r²SCAN+rVV10": 1.01, "rev-vdW-DF2": 1.16, "optB88-vdW": 1.13, "spread": "0.15 eV (15%)"}, "reaction_energy_eV": {"r²SCAN+rVV10": 0.34, "rev-vdW-DF2": 0.64, "optB88-vdW": 0.52, "spread": "0.30 eV (88%)"}, "vibrations": "calculated", "log10_prefactor_per_second_at_250_C": 12.2, "notes_on_the_results": {"doubts": ["By r²SCAN+rVV10 at 250 °C its H could return within a second, so its rate holds only if that H is carried off."]}}, "log10_rate_of_the_fastest_reaction_per_site_per_second": {"r²SCAN+rVV10": [-7.3, -5.1, -3.6], "rev-vdW-DF2": [-9.1, -6.6, -4.8], "optB88-vdW": [-8.8, -6.3, -4.6], "spread": [1.8, 1.5, 1.2]}, "other_reactions": [{"equation": "H₂ → H* + H*, with one H going to the face's N", "r²SCAN+rVV10": {"top_eV": 0.68, "reaction_energy_eV": 0.59}, "notes_on_the_results": {"doubts": ["At 250 °C its product mostly falls back."]}}]}}, "co_reactant_on_what_the_precursor_leaves_at_250_C": {"Al₂O₃": {"the_fragment": "It's the product of Mo(cht)(CO)₃ → Mo(cht)(CO)₂* + CO. The fragment is taken as given. By r²SCAN+rVV10 at 250 °C and 10 Pa it forms at 10^-4.8 s⁻¹ for each site. An atom that is called the face's may be the fragment's.", "cell": "1.11 nm², 131 atoms before the gas, 1×1 k-points and 540 eV", "doubts": ["Some of these results are doubtful; see the notes after them."], "whole_molecule": {"held_by": "no bond or hydrogen bond, going by distances", "shortest_distances_Å": {"its H to the face's H": 2.24}, "bader_charge_of_the_bound_molecule_e": 0.0, "binding_energy_eV": {"r²SCAN+rVV10": -0.14, "rev-vdW-DF2": -0.13, "optB88-vdW": -0.17, "HSE06-D3(BJ)": -0.15, "ωB97M-V": -0.16, "spread": "0.04 eV (29%)"}, "vibrations": "calculated", "desorption": {"log10_prefactor_per_second_at_250_C": 13.3, "log10_rate_constant_per_second": {"r²SCAN+rVV10": [12.8, 12.9, 12.9], "rev-vdW-DF2": [12.9, 13.0, 13.0], "optB88-vdW": [12.4, 12.6, 12.7], "HSE06-D3(BJ)": [12.6, 12.7, 12.8], "ωB97M-V": [12.5, 12.7, 12.8], "spread": [0.5, 0.4, 0.3]}}}, "fastest_reaction_by_r²SCAN+rVV10_at_250_C": {"equation": "Mo(cht)(CO)₂* + H₂ → Mo(cht)(CO)₂(H₂), which leaves the face", "sort": "displacement of the whole fragment from the face", "lengths_at_its_top_Å": {"Mo–O, parting": 2.72, "Mo–H, forming": 2.34}, "barrier_eV": {"r²SCAN+rVV10": 0.82, "rev-vdW-DF2": 0.83, "optB88-vdW": 0.86, "HSE06-D3(BJ)": 0.86, "ωB97M-V": 0.86, "spread": "0.04 eV (5%)"}, "top_eV": {"r²SCAN+rVV10": 0.68, "rev-vdW-DF2": 0.7, "optB88-vdW": 0.69, "HSE06-D3(BJ)": 0.7, "ωB97M-V": 0.7, "spread": "0.02 eV (3%)"}, "vibrations": "calculated", "log10_prefactor_per_second_at_250_C": 11.9}, "other_reactions": [{"equation": "Mo(cht)(CO)₂* + H₂ → MoH(CO)₂(cht·H)*", "doubts": ["Some of these results are doubtful; see the notes after them."], "r²SCAN+rVV10": {"top_eV": 1.08, "reaction_energy_eV": -0.25}, "notes_on_the_results": {"doubts": ["At 250 °C its product mostly falls back.", "A stretch of its way has no located saddle, and a higher one may lie there.", "Its reaction energy is that of a lower form of the product, to which no way was calculated."]}}, {"equation": "Mo(cht)(CO)₂* + H₂ → Mo(cht)(CO)(H₂)* + CO", "r²SCAN+rVV10": {"top_eV": 1.76}}], "notes_on_the_results": {"doubts": ["D3's coefficients for Mo switch near these structures, by a step of about 0.09 eV for each such atom, so HSE06-D3(BJ)'s values are less sure."]}}}, "comparison": {"about": "These are calculated steps on ideal slabs, and no forecast of whether or where a film grows, even where the methods agree. A rule that we built on such steps called 22 of 50 published cases of selective deposition rightly (44%), where always saying “no selectivity” gets 25. What follows comes from the same states as the rates above. The precursor's uptake is how often an empty site gains it for at least a second. Where the bound molecule stays that long, every collision is assumed to count, less any that a calculated saddle before that state turns back. Otherwise it's the collisions times the chance of its likeliest reaction that leaves its central atom there. It has a range where a product can fall back or carry that atom off, or where the whole molecule, if it ignored its neighbours, would fill most sites but leaves within a second, as the further step that uses that state up takes a second or no time. Where r²SCAN+rVV10 has a by-product leave within that second, its calculated exit is the further step, and gives no range.", "log10_of_the_precursor's_uptake_on_TiN(100)_over_that_on_Al₂O₃": {"r²SCAN+rVV10": ["3.4 to 9.6", "4.1 to 8.9", "4.6 to 8.4"], "rev-vdW-DF2": ["5.3 to 12.3", "5.6 to 11.1", "3.7 to 10.3"], "optB88-vdW": ["2.0 to 9.0", "3.0 to 8.4", "3.2 to 7.7"], "spread": [3.3, 2.7, 2.6]}, "at_250_C": "By r²SCAN+rVV10, on TiN(100) the precursor binds by 2.3 eV and stays, and is assumed to be taken up at every collision, which is an upper limit, as any barrier on its way in is left out. On TiN(100) its bound state already has a bond far longer than in the gas, and so is partly reacted. On Al₂O₃ the precursor is taken up by reacting (Mo(cht)(CO)₃ → Mo(cht)(CO)₂* + CO), at about 10^-5 s⁻¹, or at very roughly 10^0 s⁻¹ if the product of another path (O–H* + Mo(cht)(CO)₃ → O–Mo(CO)₃(cht·H)*), which can fall back, is used up at once. Its calculated uptake is at least tenfold faster on TiN(100) by all 3 methods."}, "run_times": {"about": "Measured hours of all the calculations that this pair draws on, most of which other records share. A card is a GPU.", "programs": ["dft", "dft", "PET-MAD-S 1.6.0", "simple-dftd3 1.7"], "r²SCAN+rVV10": {"core_hours": 1432.94, "card_hours": 2.46}, "rev-vdW-DF2": {"core_hours": 106.97}, "optB88-vdW": {"core_hours": 94.98}, "HSE06-D3(BJ)": {"core_hours": 33.62, "card_hours": 0.05}, "ωB97M-V": {"core_hours": 235.8, "card_hours": 0.1}, "searches, and other runs": {"core_hours": 394.39, "card_hours": 0.26}}}